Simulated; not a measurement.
{"property": "core-level binding energies and their shifts (XPS)", "surface": "bare W(110)", "species": "What this step leaves on the surface.", "step": "Dissociative adsorption, on bare W(110): SiH₃(NiPr₂) dissociates at its bond to NiPr₂", "equation": "SiH₃(NiPr₂) → SiH₃* + NiPr₂*", "notation": "A star marks what is bound to the surface. NiPr₂ is diisopropylamido.", "molecules": ["SiH₃(NiPr₂), (diisopropylamino)silane (DIPAS)"], "structure_from": "r²SCAN+rVV10 in our DFT code relaxed it, after a search with a learned potential. In that functional the step's energy is -4.12 eV, where a negative one is downhill. That doesn't show that the step occurs, and the product may have lower forms.", "series": ["Core levels after a step on several surfaces: SiH₃(NiPr₂) dissociates at its bond to NiPr₂, changing the surface", "Core levels after a step on bare W(110): SiH₃L dissociates at its bond to L, changing the ligand L"], "slab": "The slab was cut from the bulk crystal, with 4 atomic layers. The lowest 2 are held at the bulk's places. Here its cell has 64 W, Si, 17 H, 6 C and N in all, on 1.13 nm², which makes 0.88 of the added species per nm².", "definition": "A binding energy is the energy that takes one electron out of that atom's core shell, with the other electrons relaxed and the nuclei held, as in the main line of an X-ray photoelectron spectrum (XPS). It counts from the Fermi level. For a shift from a gas, the clean face's work function is added. A shift is this line less the other, so that a positive one is a higher binding energy. Its initial-state part is the change in the depth of the shell's Kohn–Sham level without a hole, and its final-state part is the rest, which is negative where the hole is better screened. Satellites, multiplets and vibrations are left out.", "method": "Plane-wave PAW DFT in VASP 6.6.1, in r²SCAN, RPBE and PBEsol, all on that one structure, with a cutoff of 450 eV, real-space projectors, Gaussian smearing of 0.15 eV, a Γ-centred 3×3 mesh, and the Coulomb kernel cut off across the vacuum. The PAW files are W_sv_GW, Si_GW, H, C and N_GW. Each energy is the difference of two self-consistent total energies, with and without the hole (ΔSCF). The hole is spherical and has no spin, and the rest of the core is frozen. The runs have no spin. The electron goes to the Fermi level. Our own classical correction, for a charge and its mirror image with the calculated dipole, takes out the repulsion of the hole's periodic images. Charges are Bader's, from critic2, and count the hole's own. They're only a rough guide to a shift, since a hole makes its atom's basin swell, and the border between two atoms of one element moves easily. So a species' gain of Bader electrons overstates what the hole draws from the slab, most of all where its atom is bonded to the surface. A bond here is a distance within about 0.4 Å of the sum of two covalent radii. For H that is 0.3 Å, but one of the species' that bridges to the surface stays bonded until it's about a fifth further off than in the free molecule.", "scale": "The calculation gives only differences, so each functional is made to match one measured line of each element, which no shift depends on: Si 2p3/2 at 107.1 eV in SiH4 gas (our estimate from the 107.3 eV that Ozaki et al., 2016 give for Si 2p, which we take for the doublet's centre); N 1s at 405.52 eV in NH3 gas (as given by Jana and Herbert, 2023); C 1s at 290.84 eV in CH4 gas (as given by Wang and Chong, 2025); W 4f7/2 at 31.4 eV from the Fermi level in tungsten (as given by the X-Ray Data Booklet).", "known_errors": "Our lab check was on faces of metals, clean and with atoms or small molecules. r²SCAN missed 19 measured shifts of the substrate's own top atoms by 0.07 eV on average, or 20% of their mean size (RPBE by 0.06 eV and PBEsol by 0.06 eV), and by 0.1 at most, and had the right sign in 15 of the 15 of 0.2 eV or more. It missed 34 binding energies by 0.20 eV on average, or 0.05% (RPBE by 0.26 eV and PBEsol by 0.27 eV), and by 0.7 at most. In a change of those from one species or surface to another it missed by 0.29 eV, or 23% of the changes' mean size. That met our own marks. It had no case like this one, with such a species on this sort of substrate, so these values' errors may be larger. On the molecules by which we chose the PAW files, r²SCAN's shifts differed on average from those of all-electron PySCF, whose whole core relaxes, by 0.18 eV for Si (7%; 6 molecules; 0.11 eV in the final-state part alone), 0.04 eV for N (1%; 8 molecules; 0.02 eV in the final-state part alone), 0.05 eV for C (1%; 10 molecules; 0.03 eV in the final-state part alone) and 0.07 eV for W (1%; 4 molecules; 0.03 eV in the final-state part alone). In tests on Al, Cu or Ru, a line moved by 0.02 eV on average and 0.07 at most with the holes twice as far apart, at the same coverage (6 holes, in PBEsol); by 0.01 eV on average and 0.02 at most with a finer k-mesh (6 holes, in PBEsol); by 0.04 eV on average and 0.14 at most with a cutoff of 600 eV and exact projectors (6 holes, in r²SCAN). At the top of a tall species the holes' distance moved one by 0.11 eV. No thicker slab of a metal was tested. No shift of a surface species from a free molecule was checked against measurements, and such a one also has the error of the face's vacuum level. The lines are for this coverage, and include the field of the species in the other cells. In three PBEsol tests outside metals, a quarter of the coverage moved a line by 0.14 to 0.37 eV, or 14 to 27% of the species' change to the vacuum level. A line also depends on its structure: bonds 0.02 Å shorter moved one molecule's Hf 4f by 0.22 eV.", "substrate": {"about": "Its own lines are of a hole in a supercell of 64 atoms of the bulk crystal, at the slab's calculated lattice. The scales' crystals have lattices of their own, so even a pure metal's line can differ a little from the one that sets its scale.", "binding_energy_eV": {"W 4f7/2": {"r²SCAN": 31.39, "RPBE": 31.39, "PBEsol": 31.39}}, "clean_face's_work_function_eV": {"r²SCAN": 4.92, "RPBE": 4.68, "PBEsol": 4.92}, "work_function_with_the_species_in_r²SCAN_eV": 3.78}, "lines": [{"line": "Si 2p3/2", "atom": "Si1", "which_is": "Si in SiH3, bonded to 3 H, and to 3 W of the surface", "atoms_like_it_with_itself": 1, "bond_lengths_ang": {"H": [1.48, 1.76, 1.78], "surface W": [2.49, 2.49, 2.63]}, "height_over_the_clean_face's_outermost_heavy_atom_ang": 1.9, "binding_energy_eV": {"r²SCAN": 99.73, "RPBE": 99.77, "PBEsol": 99.83}, "shifts": [{"from": "free SiH3(NiPr2)'s Si bonded to 3 H and N", "eV": {"r²SCAN": -1.77, "RPBE": -1.89, "PBEsol": -1.64}, "initial-state_part_in_r²SCAN_eV": 1.58, "final-state_part_in_r²SCAN_eV": -3.35}], "in_r²SCAN": {"bader_charge_without_and_with_the_hole_e": [1.01, 0.09], "species'_gain_of_bader_electrons_with_the_hole": 1.14, "correction_for_the_hole's_images_already_included_eV": 0.0}}, {"line": "N 1s", "atom": "N2", "which_is": "N in C6H14N, bonded to 2 C, and to 2 W of the surface", "atoms_like_it_with_itself": 1, "bond_lengths_ang": {"C": [1.5, 1.5], "surface W": [2.24, 2.24]}, "height_over_the_clean_face's_outermost_heavy_atom_ang": 1.9, "binding_energy_eV": {"r²SCAN": 398.31, "RPBE": 398.38, "PBEsol": 398.54}, "shifts": [{"from": "free SiH3(NiPr2)'s N bonded to 2 C and Si", "eV": {"r²SCAN": -0.4, "RPBE": -0.53, "PBEsol": -0.35}, "initial-state_part_in_r²SCAN_eV": 2.41, "final-state_part_in_r²SCAN_eV": -2.81}], "in_r²SCAN": {"bader_charge_without_and_with_the_hole_e": [-1.19, -1.17], "species'_gain_of_bader_electrons_with_the_hole": 0.6, "correction_for_the_hole's_images_already_included_eV": -0.01}}, {"line": "C 1s", "atom": "C3", "which_is": "C in C6H14N, bonded to H, N and 2 C", "atoms_like_it_with_itself": 2, "bond_lengths_ang": {"H": [1.12], "N": [1.5], "C": [1.52, 1.53]}, "height_over_the_clean_face's_outermost_heavy_atom_ang": 2.7, "binding_energy_eV": {"r²SCAN": 285.55, "RPBE": 285.51, "PBEsol": 285.56}, "shifts": [{"from": "free SiH3(NiPr2)'s C bonded to H, N and 2 C", "eV": {"r²SCAN": -0.89, "RPBE": -1.09, "PBEsol": -0.96}, "initial-state_part_in_r²SCAN_eV": 1.8, "final-state_part_in_r²SCAN_eV": -2.69}], "in_r²SCAN": {"bader_charge_without_and_with_the_hole_e": [0.35, -0.72], "species'_gain_of_bader_electrons_with_the_hole": 0.57, "correction_for_the_hole's_images_already_included_eV": -0.02}}, {"line": "C 1s", "atom": "C4", "which_is": "C in C6H14N, bonded to 3 H and C", "atoms_like_it_with_itself": 4, "bond_lengths_ang": {"H": [1.09, 1.09, 1.1], "C": [1.53]}, "height_over_the_clean_face's_outermost_heavy_atom_ang": 3.3, "binding_energy_eV": {"r²SCAN": 284.55, "RPBE": 284.55, "PBEsol": 284.5}, "shifts": [{"from": "free SiH3(NiPr2)'s C bonded to 3 H and C", "eV": {"r²SCAN": -0.83, "RPBE": -1.03, "PBEsol": -0.92}, "initial-state_part_in_r²SCAN_eV": 1.33, "final-state_part_in_r²SCAN_eV": -2.16}], "in_r²SCAN": {"bader_charge_without_and_with_the_hole_e": [-0.05, -1.13], "species'_gain_of_bader_electrons_with_the_hole": 0.49, "range_of_the_like_atoms'_initial-state_shifts_from_this_one_eV": [-0.01, 0.06], "correction_for_the_hole's_images_already_included_eV": -0.05}}, {"line": "W 4f7/2", "atom": "W5", "which_is": "surface W bonded to H and 10 W, and to Si of the species", "atoms_like_it_with_itself": 2, "bond_lengths_ang": {"H": [1.81], "W": "2.72 to 3.24", "species Si": [2.49]}, "height_over_the_clean_face's_outermost_heavy_atom_ang": 0.1, "binding_energy_eV": {"r²SCAN": 31.1, "RPBE": 31.11, "PBEsol": 31.11}, "shifts": [{"from": "the substrate's own line", "eV": {"r²SCAN": -0.29, "RPBE": -0.28, "PBEsol": -0.28}, "initial-state_part_in_r²SCAN_eV": -0.23, "final-state_part_in_r²SCAN_eV": -0.06}], "in_r²SCAN": {"bader_charge_without_and_with_the_hole_e": [0.13, -0.51], "correction_for_the_hole's_images_already_included_eV": 0.0}}, {"line": "W 4f7/2", "atom": "W6", "which_is": "surface W bonded to H and 10 W", "atoms_like_it_with_itself": 2, "bond_lengths_ang": {"H": [2.08], "W": "2.65 to 3.13"}, "height_over_the_clean_face's_outermost_heavy_atom_ang": 0.0, "binding_energy_eV": {"r²SCAN": 31.04, "RPBE": 31.06, "PBEsol": 31.08}, "shifts": [{"from": "the substrate's own line", "eV": {"r²SCAN": -0.35, "RPBE": -0.33, "PBEsol": -0.31}, "initial-state_part_in_r²SCAN_eV": -0.18, "final-state_part_in_r²SCAN_eV": -0.17}], "in_r²SCAN": {"bader_charge_without_and_with_the_hole_e": [-0.01, -0.59], "correction_for_the_hole's_images_already_included_eV": 0.0}}, {"line": "W 4f7/2", "atom": "W7", "which_is": "surface W bonded to 10 W, and to N of the species", "atoms_like_it_with_itself": 2, "bond_lengths_ang": {"W": "2.68 to 3.20", "species N": [2.24]}, "height_over_the_clean_face's_outermost_heavy_atom_ang": 0.1, "binding_energy_eV": {"r²SCAN": 31.24, "RPBE": 31.24, "PBEsol": 31.25}, "shifts": [{"from": "the substrate's own line", "eV": {"r²SCAN": -0.15, "RPBE": -0.16, "PBEsol": -0.14}, "initial-state_part_in_r²SCAN_eV": 0.0, "final-state_part_in_r²SCAN_eV": -0.15}], "in_r²SCAN": {"bader_charge_without_and_with_the_hole_e": [0.27, -0.3], "correction_for_the_hole's_images_already_included_eV": 0.0}}, {"line": "W 4f7/2", "atom": "W8", "which_is": "surface W bonded to 10 W, and to Si of the species", "atoms_like_it_with_itself": 1, "bond_lengths_ang": {"W": "2.70 to 3.19", "species Si": [2.63]}, "height_over_the_clean_face's_outermost_heavy_atom_ang": 0.1, "binding_energy_eV": {"r²SCAN": 31.06, "RPBE": 31.08, "PBEsol": 31.09}, "shifts": [{"from": "the substrate's own line", "eV": {"r²SCAN": -0.33, "RPBE": -0.31, "PBEsol": -0.3}, "initial-state_part_in_r²SCAN_eV": -0.18, "final-state_part_in_r²SCAN_eV": -0.15}], "in_r²SCAN": {"bader_charge_without_and_with_the_hole_e": [0.07, -0.56], "correction_for_the_hole's_images_already_included_eV": 0.0}}], "agreement_of_the_functionals": {"shifts_whose_sign_they_agree_on": 8, "shifts_whose_sign_they_disagree_on": 0, "their_mean_span": "0.11 eV, or 18% of the shifts' mean size"}, "clean_face's_top_atoms'_binding_energies_in_r²SCAN_eV": ["W bonded to 10 W, 0.0 Å deep: 31.16", "W bonded to 14 W, 2.2 Å deep: 31.40"], "structure": {"about": "In Å, with z along the outward normal. The atoms with lines are numbered, and the rest of the species and the slab's nearest atoms follow.", "cell_ang": [[10.951, 0.0, 0.0], [-3.65, 10.325, 0.0], [0.0, 0.0, 22.0]], "atoms": ["Si1 0.00 0.00 0.00", "N2 5.35 1.04 -0.02", "C3 5.43 2.29 0.80", "C4 4.12 2.82 1.37", "W5 1.29 1.06 -1.84", "W6 5.81 3.66 -1.93", "W7 6.70 1.01 -1.81", "W8 -1.54 1.06 -1.85", "H 1.41 1.08 -0.04", "H 0.06 -0.03 1.48", "H -0.47 -1.69 -0.03", "C 6.54 2.33 1.84", "C 5.28 -0.22 0.80", "C 6.60 -0.74 1.38", "C 4.17 -0.26 1.83", "H 7.48 1.97 1.42", "H 6.68 3.36 2.16", "H 6.29 1.74 2.72", "H 5.76 3.09 0.08", "H 3.83 2.31 2.29", "H 3.30 2.70 0.65", "H 4.23 3.88 1.59", "H 4.96 -1.02 0.08", "H 6.87 -0.24 2.31", "H 7.42 -0.59 0.67", "H 6.50 -1.81 1.57", "H 3.22 0.09 1.41", "H 4.03 -1.29 2.15", "H 4.41 0.33 2.72", "W -0.60 -1.57 -1.84", "W 4.87 -1.56 -1.93", "W 4.02 1.09 -1.81", "W 6.72 4.92 -4.07", "W 4.90 2.32 -4.06", "W -2.40 3.62 -1.90", "W -2.42 -0.24 -4.06", "W 2.17 2.34 -4.08", "W 4.88 6.21 -1.92", "W 7.61 -1.55 -1.93", "W 5.79 -0.23 -4.06", "W -0.58 2.33 -4.06", "W 3.06 3.65 -1.93", "W 2.16 -1.55 -1.90", "W 0.32 3.64 -1.91", "W 0.31 -0.24 -4.08", "W 7.64 2.33 -4.06", "W 3.98 4.92 -4.07", "W 3.04 -0.24 -4.06", "W 7.64 6.19 -1.90"]}, "run_times": ["the ground state of a slab in VASP, in PBEsol and then RPBE and then r²SCAN (89 atoms): 8,137 s on 16 vCPUs (AMD EPYC).", "a core hole of a slab in VASP, in PBEsol and then RPBE and then r²SCAN, 8 runs (89 atoms): 5,800 to 12,910 s each on 16 vCPUs (AMD EPYC, Intel Xeon)."]}